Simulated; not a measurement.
{"title": "NF₃ breaking its N–F bond, on bare Ti(0001)", "sort": "an etchant's dissociation", "process": "chemical etching, by neutral molecules or atoms in a vacuum, with no ions, light or solvent", "equation": "the surface + NF₃(g) → 3 F (each on 3 Ti) + N (on 3 Ti)", "notation": "A star marks an atom that is bound to the rest of the solid, a dot a dangling bond, and (g) one molecule or atom in the gas.", "surface": "bare Ti(0001).", "molecules": ["NF₃, nitrogen trifluoride"], "series": [{"series": "A molecule breaks one of its bonds on a bare surface (the surface: bare Ti(0001))", "what_changes": "the etchant", "here": "NF₃"}, {"series": "A molecule breaks one of its bonds on a bare surface (the etchant: NF₃)", "what_changes": "the surface and its site", "here": "bare Ti(0001)"}], "method": {"slab": "The slab was cut from the bulk crystal, with 4 atomic layers. The lowest 2 are held at the bulk's places. For this record DFT relaxed all but the 32 held atoms of the slab's 64 (Ti₆₄), in a periodic cell of 11.71 by 11.71 Å at 120° (1.19 nm²) that is 25 Å high.", "dft": "Plane-wave PAW DFT, with a cutoff of 570 eV (around which the plane waves fade out), a 3×3 mesh of k-points centred on Γ, Gaussian smearing of 0.2 eV and a dipole correction. Each gas is one molecule in a box, at the same cutoff. Structures were converged on r²SCAN+rVV10's own forces, to 0.03 eV/Å unless a doubt says otherwise, by our optimiser, in which a learned potential only chooses the next point. Each energy is then a single point with a search for lower electronic states, magnetic ones included. That search keeps the metal's magnetic order.", "search": "Paths were searched with the potential PET-MAD (PET-MAD-S 1.6, learned from r²SCAN without spin), with D3(BJ) added. From 2 choices of reacting atoms it relaxed 109 poses with the bonds half made, tried to climb from 3 of them to saddles, and drove the bonds from 10 other starts, and found 8 paths, repeats included. The choices were of these sorts: with only F drawn to Ti; with F drawn to Ti and N to Ti. 5 of the lowest paths were then tried in DFT. The record gives one that runs downhill from the gas if there is one, and otherwise the lowest, preferring those without side reactions. Each saddle has a negative curvature in DFT, and was followed down on both sides. A lower path, or another reaction altogether, may exist. Any barrier between the gas and the path's start wasn't searched for in DFT. Beside those counts, a second search from 20 new starts, with another learned potential, offered DFT two further paths. The lowest product was sought from poses of the whole gas, and then by 834 relaxations in another learned potential, with the fragments set down at random sites or as in like cases' products. DFT relaxed 1 of the forms that those searches gave. The times that are listed leave out those searches' runs on the potentials.", "zero_point_terms": "They are harmonic, from the vibrations of 6 atoms at and around the reacting bonds, with all the others held.", "warnings": "The optimiser's points go through the program's interface for dynamics, which can warn of a trajectory's energy whenever the search jumps to an unrelated structure. A real change of electronic state at a given structure shows against its single point, and is then listed as a doubt."}, "known_errors": ["This sort of step hasn't been checked against measurements. Where 17 saddles from the same search were set against experiments, mostly for small molecules on silicon and metals, r²SCAN+rVV10's energy from the gas was off by 0.38 eV on average (70% of their mean size), and too low in 16. In a related check of 14 measured bonds of H, O, Cl and I atoms to metals, r²SCAN+rVV10 overbound by a mean 12% (28% in the four with a halogen), where RPBE erred by 5%.", "In a random 44 steps with a whole barrier, a harder search from another seed moved that by a mean 0.04 eV (3%), and lowered no highest saddle by over 0.05 eV, but in two it found only a barrier 0.3 or 0.5 eV (5 or 48%) higher. Of eight with a partial or stray path, it lowered one by 1.05 eV (75% of those barriers' mean). Of 11 with no barrier, it gave a saddle in one. ", "Energies are electronic ones, extrapolated to no smearing, with no zero-point, thermal or entropy terms and no spin–orbit coupling. They hold for this slab and coverage, and the slab's size wasn't varied for this case."], "doubts": ["Some of these results are doubtful; see the notes after them."], "reacting_bonds": {"mechanism_searched": "One N–F bond parts. The halves were drawn towards open atoms of the surface, but are free to end anywhere, or to part further.", "site_and_mechanism": "with F drawn to Ti and N to Ti", "bonds_to_break": ["F66–N65"], "pairs_that_the_search_drew_together": ["Ti49–F66", "Ti50–N65"]}, "outcome": "One saddle was found on the path. The lowest product found with the same fragments as the path's end is another form of 3 F (each on 3 Ti) + N (on 3 Ti). A separate search gave no usable product with just one of the gas's bonds parted.", "values": [{"quantity": "barrier", "definition": "The energy of the saddle less that of the path's start.", "eV": {"r²SCAN+rVV10": 0.04, "rev-vdW-DF2": -0.06, "RPBE": 0.0}, "agreement": "The slab's 2 methods with dispersion disagree on the sign, and span 0.10 eV.", "zero_point_term_to_add_eV": {"r²SCAN+rVV10": -0.05}}, {"quantity": "saddle's energy from the gas", "definition": "The energy of the saddle less that of the reactants apart. It's negative where the saddle lies below the gas's level.", "eV": {"r²SCAN+rVV10": -0.25, "rev-vdW-DF2": -0.38, "RPBE": 0.14}, "zero_point_term_to_add_eV": {"r²SCAN+rVV10": -0.05}}, {"quantity": "reverse barrier", "definition": "The energy of the saddle less that of the path's end.", "eV": {"r²SCAN+rVV10": 17.57, "rev-vdW-DF2": 16.9, "RPBE": 15.75}, "agreement": "The slab's 2 methods with dispersion span 0.67 eV, or 4% of r²SCAN+rVV10's value.", "zero_point_term_to_add_eV": {"r²SCAN+rVV10": -0.06}}, {"quantity": "largest rise", "definition": "Each method's own largest rise from one state to a later one, between the reactants and the products, among the states that it calculated. In r²SCAN+rVV10 it's from the path's start to the saddle.", "eV": {"r²SCAN+rVV10": 0.04, "rev-vdW-DF2": 0.0, "RPBE": 0.14}, "agreement": "The slab's 2 methods with dispersion span 0.04 eV.", "zero_point_term_to_add_eV": {"r²SCAN+rVV10": -0.05}}, {"quantity": "adsorption energy", "definition": "The energy of the path's start less that of the reactants apart. It's negative where the gas binds, before it reacts. Only places near the reacting sites were searched.", "eV": {"r²SCAN+rVV10": -0.29, "rev-vdW-DF2": -0.32, "RPBE": 0.13}, "zero_point_term_to_add_eV": {"r²SCAN+rVV10": -0.01}}, {"quantity": "reaction energy", "definition": "The energy of the path's end less that of the reactants apart. It's negative where the step releases energy. The product is the minimum in which this path ends, and may not be the lowest.", "eV": {"r²SCAN+rVV10": -17.82, "rev-vdW-DF2": -17.28, "RPBE": -15.62}, "zero_point_term_to_add_eV": {"r²SCAN+rVV10": 0.0}}, {"quantity": "reaction energy to the lowest product found", "definition": "The energy of splitting into the same fragments, to the lowest product of a separate search over sites and conformers, which a learned potential proposed and DFT relaxed. No path to that product was calculated. This case's series take this value. In it N65 is bonded to Ti62, Ti58 and Ti63; F66 is bonded to Ti49, Ti54 and Ti50; F67 is bonded to Ti58, Ti53 and Ti54; F68 is bonded to Ti62, Ti61 and Ti50.", "eV": {"r²SCAN+rVV10": -18.45, "rev-vdW-DF2": -18.0, "RPBE": -16.2}}], "rate_constants": {"about": "log₁₀ of rates in s⁻¹ over one saddle at one site, by harmonic transition-state theory. Each takes its method's energies, and r²SCAN+rVV10's quantum vibrations of the atoms that the zero-point terms cover, with those under 50 cm⁻¹ raised to that. The spread is that of the methods with dispersion. It isn't the whole error, since tunnelling, other paths, anharmonic motion and the other atoms' entropy are left out. None is given where a barrier is too low for the theory, or from a molecule that the method binds by under 3kT. They haven't been checked against measurements, and aren't rates of growth or etching.", "tables": [{"of": "From the gas over the saddle. It's for a free site and an ideal gas at 1 Torr, and holds while adsorbed molecules mostly desorb again. None is given where they would mostly fill the site.", "rates": [{"celsius": 600, "log10_per_second": {"r²SCAN+rVV10": 4.3, "rev-vdW-DF2": null, "RPBE": 2.1}}]}, {"of": "Backwards from the path's end over the saddle.", "rates": [{"celsius": 25, "log10_per_second": {"r²SCAN+rVV10": -281.4, "rev-vdW-DF2": -270.1, "RPBE": -250.7}, "spread_in_decades": 11.3}, {"celsius": 250, "log10_per_second": {"r²SCAN+rVV10": -153.6, "rev-vdW-DF2": -147.2, "RPBE": -136.1}, "spread_in_decades": 6.4}, {"celsius": 600, "log10_per_second": {"r²SCAN+rVV10": -85.8, "rev-vdW-DF2": -81.9, "RPBE": -75.3}, "spread_in_decades": 3.9}]}]}, "notes": ["In the potential, 4 of the 8 paths that were found reached the product with no saddle.", "rev-vdW-DF2's values are less sure, since the program warned of the surface before the step, the path's start, the saddle and the path's end (unconfirmed state, changed order).", "In rev-vdW-DF2 the atoms' moments differ much from r²SCAN+rVV10's in the surface before the step, the path's start, the saddle and the path's end.", "In RPBE the atoms' moments differ much from r²SCAN+rVV10's in the surface before the step, the path's start, the saddle and the path's end."], "states": {"about": "All of these are r²SCAN+rVV10's, unless a key names another method. An atom's number is its place in the cell, and a bonded neighbour is any atom within about 1.3 times the sum of the covalent radii, which at a saddle can be a mere contact. Energies count from the surface before the step, with any arriving gas far away. An imaginary wavenumber is from DFT's curvature along a direction that the optimiser's model gave, so its size is a lower limit. Bader's charges are left out where their basins were doubtful, and on a slab with covalent bonds between like atoms, where their signs can mislead. Löwdin's are on another scale, and are too positive by the electrons that their orbitals miss, as their mean shows. Atoms' moments are Hirshfeld's. Where a molecule has no bound empty level, its LUMO is a state of its box. A d band's centre is taken from 10 eV below the Fermi level to 5 eV above. The dipole is the whole cell's, and is positive where its positive end is on top.", "in_order": [{"state": "the surface before the step", "is": "a minimum", "bonded_neighbours_Å": {"Ti49": "9 Ti at 2.77 to 2.93", "Ti50": "9 Ti at 2.77 to 2.93"}, "loewdin_charges_e": {"Ti49": 0.2, "Ti50": 0.2, "mean of all atoms": 0.18}, "moments_muB": {"cell": 0.58, "Ti49": -1.5, "Ti50": -1.5}, "work_function_eV": 4.06, "d_band_centres_from_the_fermi_level_eV": {"Ti49": 1.01, "Ti50": 1.01}, "cell's_moment_by_method_muB": {"r²SCAN+rVV10": 0.6, "rev-vdW-DF2": 13.9, "RPBE": 1.9}, "dipole_e_Å": 0.01}, {"state": "the arriving gas", "is": "a molecule of NF₃", "lengths_Å": {"F66–N65": 1.38}, "bonded_neighbours_Å": {"N65": "F67 1.38, F68 1.38, F66 1.38", "F66": "N65 1.38"}, "bader_charges_e": {"N65": 0.88, "F66": -0.29}, "loewdin_charges_e": {"N65": 0.61, "F66": -0.14, "mean of all atoms": 0.04}, "homo_lumo_gap_eV": {"r²SCAN+rVV10": 8.08}}, {"state": "the path's start", "is": "a minimum", "energy_eV": -0.29, "lengths_Å": {"F66–N65": 1.39, "Ti49–F66": 3.65, "Ti50–N65": 2.43}, "bonded_neighbours_Å": {"Ti49": "9 Ti at 2.75 to 2.93", "Ti50": "N65 2.43, 9 Ti at 2.85 to 2.93", "N65": "F66 1.39, F68 1.39, F67 1.39, Ti50 2.43", "F66": "N65 1.39"}, "loewdin_charges_e": {"Ti49": 0.2, "Ti50": 0.26, "N65": 0.54, "F66": -0.13, "mean of all atoms": 0.17}, "moments_muB": {"cell": 0.63, "Ti49": -1.42, "Ti50": -1.29, "N65": -0.1, "F66": -0.04}, "work_function_eV": 3.94, "dipole_e_Å": 0.09}, {"state": "the saddle", "is": "a saddle", "energy_eV": -0.25, "lengths_Å": {"F66–N65": 1.5, "Ti49–F66": 3.27, "Ti50–N65": 2.29}, "imaginary_wavenumber_per_cm": 476, "bonded_neighbours_Å": {"Ti49": "9 Ti at 2.77 to 2.94", "Ti50": "N65 2.29, 9 Ti at 2.85 to 2.94", "N65": "F68 1.38, F67 1.38, F66 1.50, Ti50 2.29", "F66": "N65 1.50"}, "loewdin_charges_e": {"Ti49": 0.23, "Ti50": 0.26, "N65": 0.48, "F66": -0.23, "mean of all atoms": 0.17}, "moments_muB": {"cell": 0.67, "Ti49": -1.4, "Ti50": -1.21, "N65": -0.13, "F66": -0.08}, "work_function_eV": 4.1, "dipole_e_Å": -0.02}, {"state": "the path's end", "is": "a minimum", "energy_eV": -17.82, "lengths_Å": {"F66–N65": 3.62, "Ti49–F66": 2.0, "Ti50–N65": 1.85}, "bonded_neighbours_Å": {"Ti49": "F66 2.00, 9 Ti at 2.75 to 3.02", "Ti50": "N65 1.85, F68 2.14, F66 2.14, 9 Ti at 2.88 to 3.07", "N65": "Ti50 1.85, Ti55 1.90, Ti51 1.92", "F66": "Ti49 2.00, Ti50 2.14, Ti61 2.20"}, "loewdin_charges_e": {"Ti49": 0.32, "Ti50": 0.72, "N65": -0.78, "F66": -0.51, "mean of all atoms": 0.16}, "moments_muB": {"cell": 6.26, "Ti49": -0.83, "Ti50": -0.48, "N65": 0.02, "F66": -0.06}, "work_function_eV": 4.15, "dipole_e_Å": -0.04, "other_bonds_since_the_reactants": "Ti50–F66, Ti50–F68, Ti51–N65, Ti51–F67, Ti52–F67, Ti55–N65, Ti56–F67, Ti61–F66 and 2 more formed, and N65–F67 and N65–F68 parted"}]}, "structures": {"about": "Positions in Å of the reacting groups and the atoms that hold them, with the vacuum along +z. The minima and saddles are r²SCAN+rVV10's. The slab is periodic in its plane, so two bonded atoms may be printed a cell apart.", "the path's start": "Ti49 1.47 0.85 12.94; Ti50 0.00 3.38 13.12; Ti51 -1.46 5.91 12.93; Ti52 2.92 -1.69 12.96; Ti55 1.46 5.91 12.95; Ti56 0.00 8.45 12.98; Ti61 -1.46 0.85 12.93; Ti62 -2.92 3.38 12.95; N65 0.00 3.38 15.55; F66 0.69 2.35 16.18; F67 0.54 4.49 16.17; F68 -1.24 3.30 16.17", "the saddle": "Ti49 1.46 0.86 12.98; Ti50 0.00 3.39 13.11; Ti51 -1.46 5.90 12.94; Ti52 2.92 -1.69 12.95; Ti55 1.46 5.91 12.94; Ti56 0.00 8.45 12.99; Ti61 -1.47 0.85 12.92; Ti62 -2.92 3.38 12.94; N65 0.05 3.28 15.40; F66 0.78 2.08 15.93; F67 0.71 4.27 16.11; F68 -1.12 3.17 16.11", "the path's end": "Ti49 1.50 0.85 12.93; Ti50 -0.04 3.40 13.39; Ti51 -1.39 5.93 13.09; Ti52 2.93 -1.67 12.99; Ti55 1.47 5.88 13.02; Ti56 0.02 8.48 13.00; Ti61 -1.41 0.87 13.12; Ti62 -2.99 3.40 12.91; N65 0.06 5.13 14.05; F66 0.28 1.52 14.36; F67 -1.46 7.69 14.21; F68 -1.81 2.61 14.30"}, "notes_on_the_results": {"doubts": ["This slab's lowest state is magnetic in r²SCAN+rVV10, and more weakly so in RPBE, which wasn't checked against a measurement.", "The program warned of the lowest product in rev-vdW-DF2 (unconfirmed state).", "The program warned of the lowest product in RPBE (unconfirmed state).", "By the path's end, N65–F67 and N65–F68 parted too. The search didn't ask for that, and the energies include it."]}, "run_times": ["search for the step's paths with the learned potential PET-MAD and D3(BJ) (68 atoms): 1,994 s on 16 vCPUs (AMD EPYC).", "starts for a second search with the learned potential PET-MAD and D3(BJ) (68 atoms): 279 s on 8 vCPUs (AMD EPYC).", "searches for saddles and their ends with a learned potential, and not DFT (68 atoms): 96 s on one shared H100.", "single points on a second search's paths with the learned potential PET-MAD and D3(BJ) (68 atoms): 49 s on 4 vCPUs (AMD EPYC).", "r²SCAN+rVV10 relaxation, with the learned potential PET-MAD choosing the steps, 3 runs (64 to 68 atoms): 380 to 1,005 s each on 32 vCPUs (AMD EPYC 9755, Intel Xeon).", "r²SCAN+rVV10 single point, with a search for lower electronic states, 6 runs (64 to 68 atoms): 344 to 780 s each on 32 vCPUs (AMD EPYC, AMD EPYC 9755, Intel Xeon, Intel Xeon 6975P-C).", "r²SCAN+rVV10 relaxation of a molecule in the DFT code, with the learned potential PET-MAD choosing the steps (4 atoms): 17 s on 8 vCPUs (AMD EPYC).", "r²SCAN+rVV10 single point of a molecule in the DFT code, with a search for lower electronic states (4 atoms): 14 s on 8 vCPUs (AMD EPYC).", "r²SCAN+rVV10 search for saddles and their ends in the DFT code, with the learned potential PET-MAD choosing the steps (68 atoms): 13,846 s on 32 vCPUs (Intel Xeon).", "rev-vdW-DF2 single point, with a search for lower electronic states, 2 runs (64 to 68 atoms): 583 to 2,022 s each on 32 vCPUs (AMD EPYC, AMD EPYC 9755).", "RPBE single point, with a search for lower electronic states, 2 runs (64 to 68 atoms): 1,371 to 2,994 s each on 32 vCPUs (AMD EPYC 9755, Intel Xeon).", "rev-vdW-DF2 single point of a molecule in the DFT code, with a search for lower electronic states (4 atoms): 11 s on 8 vCPUs (AMD EPYC).", "RPBE single point of a molecule in the DFT code, with a search for lower electronic states (4 atoms): 6 s on 8 vCPUs (AMD EPYC).", "rev-vdW-DF2 single points on 3 structures in the DFT code, with a search for lower electronic states (68 atoms): 2,276 s on 32 vCPUs (Intel Xeon).", "RPBE single points on 3 structures in the DFT code, with a search for lower electronic states (68 atoms): 1,007 s on 32 vCPUs (Intel Xeon).", "r²SCAN+rVV10 force constants by finite differences in the DFT code, 4 runs (64 to 68 atoms): 827 to 3,782 s each on 32 vCPUs (AMD EPYC, Intel Xeon).", "r²SCAN+rVV10 force constants by finite differences in the DFT code (4 atoms): 47 s on 8 vCPUs (AMD EPYC)."]}